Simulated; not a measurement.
{"formula": "InGaO3", "space_group": "R-3", "property": "point defect", "of": {"defect": "Si on Ga's site"}, "method": {"name": "r²SCAN supercell at one k-point, searched from several starting structures in PBEsol, corrected for its size, and set against HSE06's band edges", "program": "VASP 6.6.1, with our DFT code for the band edges and the permittivity, and pydefect 0.10.1 for the correction", "known_error": "Twenty donors' levels were 0.15 eV from measured ones on average, but the seven deeper than 0.1 eV were 0.4 off and the worst 1.4; formation energies were 0.5 eV off for Schottky and Frenkel pairs, nearly all in halides, and a like calculation of neutral oxygen vacancies was 0.8 eV off."}, "notes": ["Charges from +1 to −1 were calculated, in a supercell of 80 atoms whose images lie 10.5 Å apart. There, at one mean-value k-point, away from Γ, VASP relaxed eight defect structures with PBEsol, and then, with r²SCAN, the best at each charge that the defect held. A relaxation stops, often at its first step in the second functional, once it is predicted to gain under 4 meV more in the first or 8 meV in the second, and that gain is counted. One that runs out of steps may have up to 50 meV left. The size correction (after Kumagai and Oba) uses a static permittivity of 12.1 to 16.2 by axis.", "The remaining notes are on the crystal's structure and ground state.", "The gap of an oxide of Zn, Cd, In or tetravalent Sn in r²SCAN is often half the real one."], "caution": "Some of these results are doubtful; see the notes after them.", "values": {"host_band_gap_eV": 3.42, "stable_charges": [1, 0], "transition_levels": [{"charges": "+1/0", "above_valence_band_eV": 3.4, "below_conduction_band_eV": 0.02, "kind": "shallow donor"}], "formation_energy_with_fermi_level_at_valence_band_top_eV": {"+1": -2.32, "0": 1.08}, "formation_energy_with_fermi_level_in_mid_gap_eV": -0.61, "growth_for_these_energies": {"favours_the_defect": "most", "chemical_potentials_from_elements_at_0_K_eV": {"Si": -3.05, "Ga": -0.62}, "in_equilibrium_with": ["the phases into which the crystal would decompose, in its place", "solid Ga₂O₃ from the Materials Project", "solid InO from Alexandria", "solid In₂Si₂O₇ from the Materials Project"]}}, "structure": {"cell": {"a": 5.226, "c": 14.113}, "sites": [["In", "6c", 0, 0, 0.1382], ["Ga", "6c", 0, 0, 0.3504], ["O", "18f", 0.0223, 0.3797, 0.9216]], "relaxed_in": "r²SCAN", "starting_structure": "a calculated one from the Alexandria database"}, "ground_state": {"method": "r²SCAN", "program": "our DFT code", "energy_above_hull_meV_per_atom": 44, "magnetic_order": "none"}, "notes_on_the_results": {"notes": ["Aligned by the mean electrostatic potential, HSE06's valence-band top lies 0.77 eV below r²SCAN's, and its conduction-band bottom 0.21 eV above r²SCAN's, whose gap is 2.44 eV with the supercell's settings. Unless it is said below, a deep level stays put while those edges move, so its depth changes by that edge's shift.", "The level (+1/0) is shallow: no deeper state of its electron was found by a search that began in PBEsol, and a hydrogen-like model with a calculated band mass of 0.22 free-electron masses binds it by roughly 0.017 eV.", "At a charge of +1, it has 6 O at 1.79 to 1.89 Å, where Ga had 6 O at 1.95 to 2.07 Å.", "These energies put the crystal 42 meV per atom above its competing phases of other formulas, so it is taken as level with them, which narrows the chemical potentials' range or fixes them.", "At a charge of −1 the extra electrons spread widely from each of the search's usual starting structures that settled in PBEsol, whose conduction band lies too low. So four distorted starting structures were relaxed again at a k-point where that band lies 1.01 eV higher. None gave a settled structure with those electrons localised in the gap. A DX centre isn't ruled out.", "O₂ is taken as no richer than at 1000 K and 1 bar, and all else is at 0 K. With the Fermi level less than 2.32 eV above the valence-band top its energy is below zero, so it would form until it had pushed the Fermi level back.", "Only the nearest neighbours are listed, so longer bonds may be left out. HSE06 often makes so wide a gap too narrow, by a few tenths of an eV or, in the widest, by over 2 eV, so levels may lie further from one edge or both than is given, and one just inside the true gap may be missed. The edges' error also passes into the formation energies of charged states, and of those with a shallow or localised carrier.", "The remaining notes are on the crystal's structure and ground state.", "The crystal lies 44 meV per atom above another structure of this formula, a measured one (COD 4031807) in space group P6_3/mmc."]}, "run_times": {"this_property": ["Our DFT code, r²SCAN single point (10 atoms, 98 k-points): 7 s on 4 vCPUs (AMD EPYC).", "Our DFT code, HSE06 single point with band energies (10 atoms, 98 k-points, bands at 3 k-points): 50 s on 16 vCPUs (AMD EPYC).", "Our DFT code, r²SCAN single point with band energies (10 atoms, 196 k-points, bands at 4 k-points): 9 s on 4 vCPUs (AMD EPYC).", "Our DFT code, r²SCAN DFPT Γ-point phonons, permittivity and Born charges with their ground state (10 atoms, 5×5×5 k-mesh, further k-points of its own for the field's response): 31 s on 16 vCPUs (AMD EPYC).", "pydefect, finite-size charge corrections, 7 runs: 2 s each on 4 vCPUs (AMD EPYC), summing to 14 s.", "Its runs, timed or not, include those on the perfect crystal, and any on an element, but not those behind its hull of competing phases."]}}